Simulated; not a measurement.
{"formula": "Li2Dy2HfS6", "space_group": "C2/m", "property": "band gap", "method": {"name": "HSE06, without phonons or spin–orbit coupling, but for the values that name the coupling", "program": "our DFT code", "known_error": "In our tests on six semiconductors with 4f electrons in the core, HSE06's gap was narrower than the measured one, mostly an edge of absorption, by 0.35 eV on average and by up to 0.6."}, "notes": ["HSE06's band edges were sought on its k-mesh, at points where the ground state's bands lie at or near their edges, and where its own levels pointed to a narrower gap. So a place that symmetry doesn't fix is usually taken from those bands, and is only rough.", "Real 4f levels can lie within the gap, and absorb light below it.", "Coordinates of k are in the reciprocal axes of the conventional cell.", "The remaining notes are on the crystal's structure and ground state.", "Dy is calculated as trivalent, with its 4f electrons held in the core, so their moment and levels are left out. Its PAW file is pslibrary's, regenerated with an added f projector that was set by agreement with VASP.", "The ground state's values with spin–orbit coupling are our DFT code's without it, plus the changes that VASP finds in r²SCAN, since our DFT code can't add it with our PAW files that hold 4f electrons in the core."], "values": {"band_gap_eV": 2.67, "gap_type": "indirect", "valence_top_at": "near k = (0.23, 0.03, −0.06)", "conduction_bottom_at": "zone-boundary point k = (0, 1, 0)", "least_direct_gap_eV": 3.16, "least_direct_gap_at": "near k = (0, 0.81, 0)", "band_gap_with_spin_orbit_eV": 2.65, "least_direct_gap_with_spin_orbit_eV": 3.14}, "structure": {"cell": {"a": 6.69, "b": 11.508, "c": 6.491, "beta": 108.31}, "sites": [["Li", "4g", 0, 0.155, 0], ["Dy", "4h", 0, 0.3341, 0.5], ["Hf", "2c", 0, 0, 0.5], ["S", "4i", 0.2364, 0, 0.2601], ["S", "8j", 0.2294, 0.1595, 0.7393]], "relaxed_in": "r²SCAN", "starting_structure": "a calculated one from the Alexandria database"}, "ground_state": {"method": "r²SCAN", "program": "our DFT code", "energy_above_hull_meV_per_atom": 17, "band_gap_eV": 2.14, "band_gap_with_spin_orbit_eV": 2.12, "magnetic_order_without_4f_moments": "none"}, "notes_on_the_results": {"notes": ["The gap with spin–orbit coupling is HSE06's, less the 0.02 eV that the coupling takes from the gap in VASP's r²SCAN on this structure. That is only an estimate. The least direct gap with it is estimated in the same way. The coupling can't be added in our DFT code, since our PAW files with 4f electrons in the core are only scalar-relativistic."]}, "run_times": {"this_property": ["Our DFT code, HSE06 single point with band energies (11 atoms, 36 k-points, bands at 6 k-points): 83 s on 16 vCPUs (Intel Xeon)."]}}